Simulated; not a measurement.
{"formula": "La2Ir4AlSi3", "space_group": "P-4m2", "property": "Bader charges", "method": {"name": "r²SCAN, with Bader's analysis of the density", "program": "our DFT code", "known_error": "In our tests on over 100 crystals, our DFT code's and VASP's mean charges of an element differed by 0.01 e in the median, and by about 0.3 e at most, in perchlorates, where our DFT code's match a calculation with all the electrons."}, "notes": ["Sites are numbered by element in the order of the structure's list, and are given only where an element's atoms differ by 0.05 e or more.", "A Bader charge is not an oxidation state: in a salt it's usually smaller, and in an alloy it also counts how the atoms share the space.", "Our own script averages the atoms' charges, and gives any maximum of the density on a bond between two like atoms of a non-metal or metalloid to those atoms.", "Electrons between the atoms, as in an electride, count as an atom's unless the density has a maximum there.", "The values leave out spin–orbit coupling."], "values": {"mean_charges_e": {"La": 1.61, "Ir": -1.86, "Al": 1.94, "Si": 0.76}, "charges_of_unlike_sites_e": {"Ir1": -1.34, "Ir2": -1.37, "Ir3": -2.36, "Si1": 0.51, "Si2": 0.88}, "mean_basin_volumes_Å3": {"La": 19.4, "Ir": 24.2, "Al": 6.3, "Si": 12.0}}, "structure": {"cell": {"a": 4.183, "c": 10.182}, "sites": [["La", "2g", 0, 0.5, 0.2526], ["Ir", "1a", 0, 0, 0], ["Ir", "1b", 0.5, 0.5, 0], ["Ir", "2g", 0, 0.5, 0.6348], ["Al", "1c", 0.5, 0.5, 0.5], ["Si", "1d", 0, 0, 0.5], ["Si", "2g", 0, 0.5, 0.8756]], "relaxed_in": "r²SCAN", "starting_structure": "a calculated one from the Alexandria database"}, "ground_state": {"method": "r²SCAN", "program": "our DFT code", "energy_above_hull_meV_per_atom": 16, "magnetic_order": "none"}, "run_times": {"this_property": ["Our DFT code, r²SCAN single point with Bader charges (10 atoms, 486 k-points): 54 s on 4 vCPUs (AMD EPYC)."]}}